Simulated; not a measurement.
{"formula": "LaY2Te3", "space_group": "Immm", "property": "relaxed structure and formation energy", "method": {"name": "r²SCAN+rVV10", "program": "dft"}, "notes": ["A learned potential took the relaxation's first steps, and DFT finished it. No distortion of lower symmetry was looked for, except any that an order of spins or orbitals brings, so the crystal may be unstable against one.", "The values with spin–orbit coupling rest on a further run, with no atom moved. All the others leave it out.", "The hull is built from a list of measured and predicted phases of these elements, in the same method. Most of those were relaxed by a learned potential and then loosely by DFT, which in a few left the potential's cell as it was.", "In our tests the cohesive energies of 22 transition metals missed by 0.4 eV per atom on average, and a compound carries its elements' errors in proportion.", "The states at the Fermi level are averaged over about 0.1 eV.", "A label such as Te1 counts that element's sites, in the structure's order.", "The formation energy is relative to double hcp La, hcp Y (ferromagnetic in r²SCAN+rVV10, unlike the real metal; the moments lower that metal by about 40 meV per Y atom) and trigonal Te."], "values": {"formation_energy_eV_per_atom": -1.635, "energy_above_hull_meV_per_atom": 31, "cohesive_energy_eV_per_atom": 5.04, "band_gap_eV": 0.0, "states_at_fermi_level_per_eV_per_atom": 0.6, "unenhanced_sommerfeld_coefficient_mJ_per_K2_per_mol_of_atoms": 1.43, "density_g_per_cm3": 6.34, "volume_Å3_per_atom": 30.53, "magnetic_order": "none", "formation_energy_with_spin_orbit_eV_per_atom": -1.627, "band_gap_with_spin_orbit_eV": 0.0, "states_at_fermi_level_with_spin_orbit_per_eV_per_atom": 0.6, "dimensions_of_bonding": 3, "is_polar": false, "nearest_neighbours_Å": {"Y–Te": 3.04, "La–Te": 3.12}, "neighbours": {"La": "6 Te (2 at 3.12 and 4 at 3.24 Å) [LaTe₆ octahedron, angles 86 to 94°]", "Y": "6 Te (2 at 3.04, 2 at 3.10 and 2 at 3.14 Å) [YTe₆ octahedron, angles 86 to 94°]", "Te1": "4 Y at 3.04 Å and 2 La at 3.12 Å", "Te2": "4 Y (2 at 3.10 and 2 at 3.14 Å) and 2 La at 3.24 Å"}, "lowest_mixture_of_other_formulas": [{"formula": "YTe", "space_group": "P6_3/mmc", "share_of_atoms": 0.667, "formation_energy_eV_per_atom": -1.578, "structure_is_by_analogy": true}, {"formula": "LaTe", "space_group": "Fm-3m", "share_of_atoms": 0.333, "formation_energy_eV_per_atom": -1.842, "structure_is_from": "the Materials Project"}], "energy_above_that_mixture_meV_per_atom": 31}, "structure": {"cell": {"a": 4.401, "b": 6.25, "c": 13.319}, "sites": [["La", "2a", 0, 0, 0], ["Y", "4i", 0, 0, 0.343], ["Te", "2d", 0.5, 0, 0.5], ["Te", "4j", 0.5, 0, 0.1786]], "relaxed_in": "r²SCAN+rVV10", "before_relaxation": {"source": "a calculated one from the Alexandria database", "space_group": "Immm", "cell": {"a": 4.427, "b": 6.284, "c": 13.346}, "sites": [["La", "2a", 0, 0, 0], ["Y", "4i", 0, 0, 0.3407], ["Te", "2d", 0.5, 0, 0.5], ["Te", "4j", 0.5, 0, 0.1773]]}}, "notes_on_the_results": {"notes": ["Through its 6 Te, La shares edges with 2 La and 10 Y, and corners with 2 La (La–Te–La 180°) and 4 Y. Through its 6 Te, Y shares edges with 5 La and 7 Y, and corners with 2 La and 4 Y (Y–Te–Y 170 to 180°).", "Another structure of this formula, one from OQMD in space group P-3m1, lies 11 meV per atom below the crystal. That structure has a formation energy of −1.646 eV per atom and 30.4 Å³ per atom, and is listed with 6 atoms in its primitive cell. On its own mesh of k-points, that structure's gap is zero in r²SCAN+rVV10.", "The YTe in the mixture lies 35 meV per atom below a measured form, which is in space group Fm-3m (COD 9008769).", "No lower state came from starting with parallel or opposed spins."], "on_the_method": {"known_error": "On compounds with a large volume per atom in our tests, it missed measured formation enthalpies by 0.06 eV per atom and volumes by 1.7% on average. Its competing phases and elements may have used any of our builds. Put on one zero, their energies agreed within 0.13 meV per atom in nine of ten, but about one magnetic run in fifty ended in another state."}}, "run_times": {"relaxation_and_ground_state": ["The learned potential PET-MAD, first guess at the structure, which DFT may not use (6 atoms): 10 s on 4 vCPUs (AMD EPYC).", "r²SCAN+rVV10 single point, 9 runs (6 atoms): from 8 s (240 k-points, light settings) to 15 s (200 k-points, spin-polarised, light settings) on 4 vCPUs (AMD EPYC), summing to 1.7 min.", "r²SCAN+rVV10 single point, 4 runs (12 atoms, spin-polarised, light settings): from 12 s (120 k-points) to 15 s (100 k-points) on 16 vCPUs (AMD EPYC), summing to 53 s.", "r²SCAN+rVV10 relaxation (6 atoms, 192 k-points, 4 steps): 9 s on 16 vCPUs (AMD EPYC).", "r²SCAN+rVV10 single point with band energies (6 atoms, 243 k-points, bands at 220 k-points): 8 s on 16 vCPUs (AMD EPYC).", "r²SCAN+rVV10 single point with density of states (6 atoms, 135 k-points, 1,080-point k-mesh for the density of states): 9 s on 16 vCPUs (AMD EPYC).", "r²SCAN+rVV10+SOC single point with density of states (6 atoms, 135 k-points, 1,080-point k-mesh for the density of states): 20 s on 16 vCPUs (AMD EPYC).", "Together these used 34 vCPU-minutes."]}}